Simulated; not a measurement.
{"formula": "BaCaIrGa", "space_group": "R3m", "property": "optical response and colour of a metal", "method": {"name": "r²SCAN+rVV10", "program": "dft", "known_error": "In our tests on 21 metals, its reflectance near 633 nm missed the measured one by 4 percentage points in the median, but by 19 to 28 in copper, TiN and AuAl₂, and in an earlier test by 38 in VN."}, "notes": ["The spectrum is that of independent particles, without local fields or spin–orbit coupling. The free electrons' damping isn't calculated, but taken as 0.1 eV. The transitions between bands are smeared by 0.1 eV, and their lifetimes, which would smooth peaks and dips, are left out.", "A reflectance is a flat surface's at normal incidence, and the colour is that of its mirror reflection in daylight. They and ε are means over polarisations. The film is free-standing and has that mean ε, and the sunlight is AM1.5G. The sphere is far smaller than the wavelength, and a value for a range is a mean over photon energy. The dip is the lowest clear local minimum from 390 to 750 nm, and its place is only rough.", "Local fields would change ε most for light polarised perpendicular to its layers.", "The lowest plasmon is taken as the first energy at which ε₁ rises through zero with an ε₂ under 2, or under 5 if that zero is sharp. The strongest peak of energy loss can lie far higher. Over 8 eV ε₁ often grazes zero, so the plasmon can be many eV wide, and another zero could have counted. Its energy hasn't been tested against measurement."], "caution": "The crystal's structure or ground state is in some doubt; see the notes after the results.", "structure": {"cell": {"a": 4.308, "c": 23.859}, "sites": [["Ba", "3a", 0, 0, 0], ["Ca", "3a", 0, 0, 0.169], ["Ir", "3a", 0, 0, 0.7595], ["Ga", "3a", 0, 0, 0.4278]], "relaxed_in": "r²SCAN+rVV10", "starting_structure": "a calculated one from the Alexandria database"}, "values": {"unscreened_plasma_energy_of_free_electrons_eV": 2.27, "least_unscreened_plasma_energy_over_polarisations_eV": 2.21, "polarisation_of_plasmon_and_onset": "none, as they are those of the mean ε", "lowest_plasmon_eV": 9.54, "interband_onset_eV": null, "reflectance_percent": {"450 nm": 54, "550 nm": 42, "633 nm": 48, "650 nm": 48}, "permittivity_at_633_nm": {"ε1": -3.4, "ε2": 12}, "dip_in_reflectance": {"wavelength_nm": 570, "reflectance_percent": 40}, "interband_ε2": {"0.5 eV": 104, "0.75 eV": 58, "1 eV": 17, "1.25 eV": 12, "1.5 eV": 10, "2 eV": 11, "3 eV": 5.2, "5 eV": 3.1}, "plasmonic_quality_−ε1/ε2_at_633_nm": 0.29, "colour_CIELAB": {"L*": 73, "a*": 1, "b*": -8, "C*": 8}, "sunlight_absorbed_by_an_opaque_piece_percent": 44, "daylight_through_a_10_nm_film_percent": 36, "width_of_hyperbolic_range_eV": 0.0, "absorption_of_a_small_sphere_in_water_um2_per_um3": {"400 to 700 nm": 27, "700 to 1350 nm": 11}, "mean_interband_ε2_from_800_to_2500_nm": 36}, "ground_state": {"method": "r²SCAN+rVV10", "program": "dft", "energy_above_hull_meV_per_atom": 61, "magnetic_order": "none"}, "notes_on_the_results": {"notes": ["The free electrons' plasma energy is 2.27 eV (2.3 across c and 2.2 along c). The mean ε₁ first rises through zero at 0.19 eV, but with an ε₂ of 137 that is too damped to count as a plasmon. The lowest zero that is sharp, or has little loss, is the plasmon at 9.54 eV. By axis, the lowest plasmons are: 7.90 eV (a zero at 0.16 eV is too damped) across c and none under 8 eV (a zero at 0.26 eV is too damped) along c.", "Up to 8 eV, the mean ε₂ of the transitions between bands has 5 peaks, of which the lowest in energy and the most prominent are 107 at 0.5 eV, 13 at 1.8 eV, 15 at 2.4 eV and 5.7 at 4.2 eV. It is already over 1 at 0.3 eV, the lowest energy that is looked at, so no onset is given. A clear window, in which it stays under 1 just above the plasmon, is looked for only where the plasmon lies under 5 eV.", "At 633 nm, by axis, ε is −5.6 + 15i across c and 0.99 + 5.8i along c. Depending on the polarisation, it reflects 58% across c and 30% along c, a contrast of 28 points.", "Between 0.5 and 5 eV, a small sphere of it in water absorbs with its most prominent peak at 4.52 eV, where its cross-section for each volume is 105 μm² per μm³ and ε is −2.3 + 3.4i for the polarisation that absorbs most. The sphere's plasmon needs ε₁ near −3.5 and a small ε₂.", "From 4.12 eV to 6.07 eV, ε₁ is negative for one polarisation and positive for another, and that is the widest of several such stretches. But to count as hyperbolic it has to be larger in size than ε₂ in both, and no such range is 0.05 eV wide. Within that stretch it comes nearest at 4.95 eV, where ε is −1.3 + 3.1i across c and 1.3 + 2.9i along c.", "The remaining notes are on the crystal's structure and ground state.", "Spin–orbit coupling takes the ground state's density of states at the Fermi level from 0.60 to 0.45 per eV per atom. So large a change may come from a sharp peak, and is then unreliable."]}, "run_times": {"this_property": ["r²SCAN+rVV10 single point with independent-particle optics (4 atoms, 500 k-points, 76 bands, k·p interpolation between the k-points): 46 s on 4 vCPUs (AMD EPYC)."]}}